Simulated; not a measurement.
{"formula": "Rb2GeTeO6", "space_group": "R3", "property": "spin–orbit splittings at the band edges", "method": {"name": "r²SCAN with spin–orbit coupling", "program": "dft", "known_error": "In our tests on 11 semiconductors with no atom heavier than tellurium, r²SCAN's split-off energies were typically 5% under the measured ones (in Carrier and Wei, arXiv:cond-mat/0403409), while its gaps are usually too narrow, and its spin splittings have had only one test against measurement (Sakano et al., arXiv:1205.3005)."}, "notes": ["The bands, and so the gap, were made self-consistent with spin–orbit coupling, with no atom moved.", "Coordinates of k are in the reciprocal axes of the conventional cell.", "The remaining notes are on the crystal's structure and ground state.", "The gap in r²SCAN is typically 20 to 30% too narrow, by our tests."], "values": {"r²SCAN_gap_without_the_coupling_eV": 3.5, "r²SCAN_gap_with_the_coupling_eV": 3.5, "valence_top_at": "near k = (0.13, 0.15, 1.35)", "conduction_bottom_at": "Γ", "valence_spin_splitting_meV": 2, "conduction_spin_splitting_meV": 0, "conduction_spin_splitting_coefficient_α_eV_Å": "under 0.05"}, "structure": {"cell": {"a": 5.23, "c": 19.614}, "sites": [["Rb", "3a", 0, 0, 0], ["Rb", "3a", 0, 0, 0.2769], ["Ge", "3a", 0, 0, 0.4727], ["Te", "3a", 0, 0, 0.8037], ["O", "9b", 0.0011, 0.5979, 0.1943], ["O", "9b", 0.0052, 0.4056, 0.0817]], "relaxed_in": "r²SCAN", "starting_structure": "a calculated one, made by putting other elements into a structure from the Materials Project or the Crystallography Open Database and relaxing it with the learned potential PET-OMat"}, "ground_state": {"method": "r²SCAN", "program": "dft", "energy_above_hull_meV_per_atom": 29, "magnetic_order": "none"}, "notes_on_the_results": {"notes": ["Without the coupling, neither edge is a threefold level that lies clear of the other bands, so no split-off energy is given.", "Spins at the valence edge: the band's two branches lie 2.1 meV apart. The edge is a valley away from the k-points at which time reversal makes them meet, so it has no linear coefficient. Of such points the band comes nearest to the edge at the zone-boundary point k = (0.5, 0, 0.5), 59 meV lower, near which its branches part by 2αk, with α of 0.07 eV Å roughly along [2 −3 −1] and next to nothing across it.", "Spins at the conduction edge: the band's two branches lie within 1 meV of each other. Near Γ they have no splitting that is linear in k, or one with a coefficient under 0.05 eV Å."]}, "run_times": {"this_property": ["r²SCAN+SOC single point with band energies (10 atoms, 81 k-points, with a search for the band edges over many further k-points): 31 s on 16 vCPUs (Intel Xeon)."]}}